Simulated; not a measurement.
{"formula": "Li2CdSiS4", "space_group": "Pmn2_1", "property": "Seebeck coefficient against doping and temperature", "of": {"carriers": "holes"}, "method": {"name": "Boltzmann equation at a constant relaxation time, on r²SCAN's bands with spin–orbit coupling", "program": "The DFT code and BoltzTraP2 26.3.1", "known_error": "In our only tests with gaps over 1 eV in r²SCAN, on three oxides and TiCoSb, whose gaps reach 2.2 eV, it fell short of all 14 measured coefficients, typically by a third."}, "notes": ["BoltzTraP2 interpolated the bands from 167 k-points that symmetry leaves distinct, and misses further points near the edges by about 1 meV.", "Each mass is that of one parabolic band with as many holes and the same conductivity or Seebeck coefficient.", "The values without an axis are for grains of all orientations side by side.", "While one sign of carrier conducts, the coefficient depends on how the relaxation time changes with energy, and not on its length. The second set of values has scattering in proportion to the density of states, which in doped crystals missed measurements by more, nearly always falling short, and sometimes had the wrong sign.", "The highest power factor is sought among the dopings of 10¹⁷ to 10²¹ per cm³ that give the coefficient the carriers' own sign, and leave the Fermi level within 0.5 eV of the gap.", "Doping only moves the Fermi level in the static crystal's bands, which is crude at 10²¹ per cm³. Phonon drag and polarons are left out, and whether the crystal can be so doped or so heated isn't calculated.", "The remaining notes are on the crystal's structure and ground state.", "The gap in r²SCAN is typically 20 to 30% too narrow, by our tests."], "values": {"net_doping_per_cm3": [1e+18, 1e+19, 1e+20, 1e+21], "seebeck_coefficient_microvolt_per_K": {"300 K": [631, 433, 238, 64], "600 K": [701, 502, 305, 117], "900 K": [748, 550, 352, 162]}, "seebeck_coefficient_with_scattering_by_density_of_states_microvolt_per_K": {"300 K": [583, 386, 201, 38], "600 K": [662, 464, 267, 74], "900 K": [705, 506, 308, 112]}, "seebeck_coefficient_by_axis_microvolt_per_K": {"a": {"300 K": [634, 436, 241, 64], "600 K": [700, 502, 304, 112], "900 K": [741, 542, 344, 150]}, "b": {"300 K": [592, 394, 202, 65], "600 K": [700, 502, 308, 155], "900 K": [792, 594, 399, 228]}, "c": {"300 K": [631, 433, 239, 62], "600 K": [706, 507, 310, 127], "900 K": [765, 567, 370, 186]}}, "conductivity_over_relaxation_time_1e18_per_ohm_m_s": {"300 K": [0.017, 0.17, 1.6, 13], "600 K": [0.013, 0.13, 1.3, 10], "900 K": [0.0094, 0.094, 0.92, 7.7]}, "conductivity_over_relaxation_time_by_axis_1e18_per_ohm_m_s": {"a": {"300 K": [0.038, 0.38, 3.7, 31], "600 K": [0.03, 0.3, 3.0, 24], "900 K": [0.021, 0.21, 2.1, 17]}, "b": {"300 K": [0.0036, 0.035, 0.32, 1.8], "600 K": [0.0023, 0.023, 0.22, 1.7], "900 K": [0.0018, 0.018, 0.18, 1.6]}, "c": {"300 K": [0.0082, 0.082, 0.8, 6.5], "600 K": [0.0065, 0.065, 0.64, 5.3], "900 K": [0.0049, 0.049, 0.49, 4.2]}}, "fermi_level_below_the_valence_band_top_eV": {"300 K": [-0.13, -0.07, 0.0, 0.11], "600 K": [-0.31, -0.19, -0.07, 0.09], "900 K": [-0.52, -0.34, -0.16, 0.04]}, "conductivity_mass_in_electron_masses": {"300 K": [1.7, 1.7, 1.7, 2.2], "600 K": [2.2, 2.2, 2.2, 2.7], "900 K": [3.0, 3.0, 3.1, 3.6]}, "seebeck_mass_in_electron_masses": {"300 K": [2.9, 2.9, 2.8, 2.2], "600 K": [2.5, 2.5, 2.5, 2.2], "900 K": [2.4, 2.4, 2.4, 2.3]}, "highest_power_factor_over_relaxation_time_1e10_W_per_m_K2_s": {"300 K": 10, "600 K": 17, "900 K": 21}, "doping_at_that_power_factor_per_cm3": {"300 K": 2e+20, "600 K": 4e+20, "900 K": 7e+20}, "seebeck_coefficient_at_that_power_factor_microvolt_per_K": {"300 K": 169, "600 K": 180, "900 K": 186}, "gap_of_these_bands_eV": 3.23}, "structure": {"cell": {"a": 7.662, "b": 6.801, "c": 6.342}, "sites": [["Li", "4b", 0.2457, 0.1702, 0], ["Cd", "2a", 0, 0.3554, 0.4998], ["Si", "2a", 0, 0.6756, 1.0006], ["S", "2a", 0, 0.3761, 0.903], ["S", "2a", 0, 0.6947, 0.3361], ["S", "4b", 0.223, 0.8282, 0.8825]], "relaxed_in": "r²SCAN", "starting_structure": "a calculated one from the Open Quantum Materials Database"}, "ground_state": {"method": "r²SCAN", "program": "dft", "energy_above_hull_meV_per_atom": 0, "magnetic_order": "none"}, "notes_on_the_results": {"notes": ["The bands have a gap of 3.23 eV, against a gap of 3.23 eV without spin–orbit coupling.", "Within 0.3 eV of their top, the valence bands have maxima at the zone-boundary point k = (0, 0.5, 0) (one valley), at Γ (one valley, 0.01 eV lower), at Γ (one valley, 0.16 eV lower), at the zone-boundary point k = (0, 0, 0.5) (one valley, in one spin–orbit branch, 0.18 eV lower) and further off at other points. Here k is in the reciprocal axes of the conventional cell. Valleys with a barrier of under 15 meV between them count as one. Where the coupling parts the spins, a valley that is named for a point may lie beside it."]}, "run_times": {"this_property": ["r²SCAN+SOC single point with band energies (16 atoms, 36 k-points, bands at 30 k-points): 63 s on 4 vCPUs (Intel Xeon 6975P-C).", "r²SCAN+SOC single point with band energies, 2 runs (16 atoms, 36 k-points): 4 s (bands at 79 k-points) and 4 s (bands at 82 k-points) on one H100 GPU.", "BoltzTraP2, band interpolation and Boltzmann transport (16 atoms, 28 bands, 167 irreducible k-points): 6 s on 4 vCPUs (AMD EPYC).", "BoltzTraP2, band interpolation and search for valleys (16 atoms, 28 bands, 167 irreducible k-points): 3 s on 4 vCPUs (AMD EPYC).", "Together these used 4.8 vCPU-minutes and 8 s of an H100."]}}